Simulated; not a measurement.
{"formula": "YFeF6", "space_group": "Fm-3m", "property": "relaxed structure and formation energy", "method": {"name": "r²SCAN+U (U = 2.5 eV on Fe)", "program": "dft", "known_error": "On oxides and halides with a U in our tests, it missed measured formation enthalpies by 0.03 eV per atom and volumes by 1% on average. Its competing phases and elements may have used any of our builds. Put on one zero, their energies agreed within 0.13 meV per atom in nine of ten, but about one magnetic run in fifty ended in another state."}, "notes": ["The hull is built from a list of measured and predicted phases of these elements, in the same method. Most of those were relaxed by a learned potential and then loosely by DFT, which in a few left the potential's cell as it was.", "The energies of the metals with a U, and of O₂, F₂ and Cl₂, each have a shift that is fitted to measured formation enthalpies.", "In our tests on fluorides of Cr and Co, the method favoured the metal's higher valence by about 0.2 eV per metal atom, which bears on the energy above the hull.", "The formation energy is relative to hcp Y (ferromagnetic in r²SCAN, unlike the real metal; the moments lower that metal by about 40 meV per Y atom), Fe's fitted energy and F₂'s fitted energy.", "Our list of phases has no other structure of this formula, so none was compared.", "Its gap is called direct or indirect in the zone of the magnetic cell, which is twice as large as the crystal's primitive cell and folds its bands.", "In our tests on five chlorides and bromides, the gap in r²SCAN with a U was up to 1.5 eV too narrow. We have tested no fluoride, whose gap may be several eV too narrow.", "r²SCAN+U can choose the wrong magnetic order, or give one to a crystal that really has none."], "caution": "Some of these results are doubtful; see the notes after them.", "structure": {"cell": {"a": 8.215}, "sites": [["Y", "4a", 0, 0, 0], ["Fe", "4b", 0.5, 0.5, 0.5], ["F", "24e", 0.2644, 0, 0]], "relaxed_in": "r²SCAN+U (U = 2.5 eV on Fe)", "before_relaxation": {"source": "a calculated one from the Alexandria database", "space_group": "Fm-3m", "cell": {"a": 8.283}, "sites": [["Y", "4a", 0, 0, 0], ["Fe", "4b", 0.5, 0.5, 0.5], ["F", "24e", 0.2645, 0, 0]]}}, "values": {"formation_energy_eV_per_atom": -3.51, "energy_above_hull_meV_per_atom": 59, "band_gap_eV": 4.34, "gap_is_direct": false, "least_direct_gap_eV": 4.35, "density_g_per_cm3": 3.1, "volume_Å3_per_atom": 17.33, "magnetic_order": "antiferromagnetic", "kind_of_order_is_decided_in_this_method": true, "net_moment_μB_per_formula_unit": 0.0, "dimensions_of_bonding": 3, "is_polar": false, "nearest_neighbours_Å": {"Fe–F": 1.94, "Y–F": 2.17}, "neighbours": {"Y": "6 F at 2.17 Å [YF₆ octahedron]", "Fe": "6 F at 1.94 Å [FeF₆ octahedron]", "F": "1 Fe at 1.94 Å and 1 Y at 2.17 Å"}, "lowest_mixture_of_other_formulas": [{"formula": "FeF3", "space_group": "R-3c", "share_of_atoms": 0.5, "formation_energy_eV_per_atom": -2.638, "structure_is_from": "the Materials Project"}, {"formula": "YF3", "space_group": "Pnma", "share_of_atoms": 0.5, "formation_energy_eV_per_atom": -4.502, "structure_is_from": "the Materials Project"}], "energy_above_that_mixture_meV_per_atom": 59}, "notes_on_the_results": {"notes": ["A learned potential took the relaxation's first steps, and DFT finished it. Its relaxation looked for no distortion of lower symmetry, except any that an order of spins or orbitals brings. A separate calculation of its harmonic phonons, in the same method, gave an imaginary mode. That may mean that the crystal would distort at 0 K, but in a metal or a magnet it can also be only an error of that calculation. These values are for the structure as given.", "Through its 6 F, Y shares corners with 6 Fe. Through its 6 F, Fe shares corners with 6 Y.", "The relaxed crystal is itself among the listed phases, one from Alexandria.", "Occupations of the d shells' natural orbitals, out of 1 for each spin, with U = 2.5 eV on Fe: Fe, majority 0.99 × 5 and minority 0.19 × 2, 0.08 × 3."]}, "run_times": {"relaxation_and_ground_state": ["The learned potential PET-OMat, first guess at the structure, which DFT may not use (8 atoms): 11 s on 4 vCPUs (AMD EPYC).", "r²SCAN+U single point, 7 runs (spin-polarised): from 6 s (8 atoms, 4×4×4 k-mesh, light settings) to 12 s (8 atoms, 8×8×8 k-mesh) on 4 vCPUs (AMD EPYC), summing to 62 s.", "r²SCAN+U single point (16 atoms, 256 k-points, spin-polarised): 13 s on 16 vCPUs (AMD EPYC).", "r²SCAN+U relaxation (8 atoms, 4×4×4 k-mesh, spin-polarised, 5 steps): 11 s on 4 vCPUs (AMD EPYC).", "r²SCAN+U single point (8 atoms, 4×4×4 k-mesh, light settings): 3 s on 4 vCPUs (AMD EPYC).", "r²SCAN+U single point with band energies, 2 runs (16 atoms, 256 k-points, spin-polarised): 12 s (bands at 20 k-points) and 18 s (bands at 39 k-points) on 16 vCPUs (AMD EPYC).", "Together these used 17 vCPU-minutes."]}}